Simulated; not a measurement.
{"formula": "Ni6CuSn", "space_group": "P-6m2", "property": "magnetic ground state among collinear orders", "method": {"name": "r²SCAN", "program": "dft", "known_error": "On metals of V to Ni other than oxides and halides in our tests, it told rightly whether a magnet has a net moment or is an antiferromagnet in 82 of 96, made strong magnets' net moments 14% too large on average, and gave moments to 13 of 22 that have no magnetic order. Its competing phases and elements may have used any of our builds. Put on one zero, their energies agreed within 0.13 meV per atom in nine of ten, but about one magnetic run in fifty ended in another state."}, "notes": ["The moments are spins alone, and a site's is that within a sphere whose radius is about 0.4 of its atom's shortest bond.", "A label such as Ni1 counts that element's sites, in the structure's order.", "The values with spin–orbit coupling rest on a further run, with no atom moved and the spins started along c. All the others leave it out.", "Moments that are too large can reverse the polarisation's sign, as they do in iron.", "In our tests r²SCAN made most magnetic metals' net moments too large, a few by over half. A weak moment can be several times too large, and even a large one may not be real."], "caution": "Some of these results are doubtful; see the notes after them.", "structure": {"cell": {"a": 5.122, "c": 4.127}, "sites": [["Ni", "3j", 0.5093, 0.4907, 0], ["Ni", "3k", 0.8329, 0.1671, 0.5], ["Cu", "1a", 0, 0, 0], ["Sn", "1d", "1/3", "2/3", 0.5]], "relaxed_in": "r²SCAN", "starting_structure": "a calculated one from the Alexandria database"}, "values": {"magnetic_order": "ferromagnetic", "kind_of_order_is_decided_in_this_method": true, "net_moment_μB_per_formula_unit": 2.55, "magnetisation_T": 0.32, "site_moments_μB": {"Ni1": 0.49, "Ni2": 0.46}, "spin_polarisation_at_fermi_level_percent": -64, "with_spin_orbit": {"sizes_of_spin_moments_μB": {"Ni": 0.48}, "net_spin_moment_μB_per_formula_unit": 2.6}, "without_it_on_the_same_k_points": {"sizes_of_spin_moments_μB": {"Ni": 0.48}, "net_spin_moment_μB_per_formula_unit": 2.64}, "list_of_orders": [{"order": "parallel spins", "energy_meV_per_magnetic_atom": 0}, {"order": "spins opposed in none of the Ni1–Ni2 pairs at 2.51 Å and 1/3 of the Ni2–Ni2 pairs at 2.56 Å", "energy_meV_per_magnetic_atom": 7.0}, {"order": "spins opposed in half of the Ni1–Ni2 pairs at 2.51 Å and none of the Ni2–Ni2 pairs at 2.56 Å (0.3 μB on Ni)", "energy_meV_per_magnetic_atom": 19.8}]}, "ground_state": {"method": "r²SCAN", "program": "dft", "energy_above_hull_meV_per_atom": 76}, "notes_on_the_results": {"notes": ["By their coarse meshes of k-points, the list's energies can be several meV off.", "The polarisation is averaged over about 0.1 eV, and is negative since it favours the minority spin.", "This is the lowest state found from 11 collinear starts. The list's distances and energies, per Ni, are from rougher runs with fewer k-points, on the structure relaxed from parallel spins. With the two compared states relaxed and with the full k-points, the best other state lies 6.2 meV per Ni higher. The list leaves out further states, from +27 up."]}}